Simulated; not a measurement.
{"formula": "CdSO4·H2O", "space_group": "P2_1/c", "property": "point defect", "of": {"defect": "Li on Cd's site"}, "method": {"name": "DD-RSH-CAM supercell at one k-point, with the atoms held where r²SCAN left them after a search in PBEsol, and corrected for its size", "program": "VASP 6.6.1, with our DFT code for the band gap and the permittivities, and pydefect 0.10.1 for the correction", "known_error": "Four deep acceptors' levels were 0.4 to 1.2 eV deeper than measured."}, "notes": ["Charges from +1 to −1 were calculated, in a supercell of 108 atoms whose images lie 10.6 Å apart. There, at one mean-value k-point, away from Γ, VASP relaxed eight defect structures with PBEsol, and then, with r²SCAN, the best at each charge that the defect held. A relaxation stops, often at its first step in the second functional, once it is predicted to gain under 4 meV more in the first or 8 meV in the second, and that gain is counted. One that runs out of steps may have up to 50 meV left. The size correction (after Kumagai and Oba) uses a static permittivity of 6.5 to 7.8 by axis.", "Only the nearest neighbours are listed, so longer bonds may be left out.", "In our tests on nine oxides of Zn, Cd or main-group metals, DD-RSH-CAM's gap was always wider than the measured one, by 0.7 eV on average. So this gap may be too wide, and levels may lie nearer one edge or both than is given.", "The remaining notes are on the crystal's structure and ground state.", "The gap in r²SCAN is typically 20 to 30% too narrow, by our tests."], "caution": "Some of these results are doubtful; see the notes after them.", "values": {"host_band_gap_eV": 8.32, "stable_charges": [0, -1], "further_charges_may_be_stable": true, "transition_levels": [{"charges": "0/-1", "above_valence_band_eV": 2.51, "below_conduction_band_eV": 5.81}]}, "structure": {"cell": {"a": 7.646, "b": 7.438, "c": 8.168, "beta": 122.5}, "sites": [["Cd", "4e", 0.2162, 0.2389, 0.4547], ["H", "4e", 0.2071, 0.5199, 0.6908], ["H", "4e", 0.4267, 0.0696, 0.3003], ["S", "4e", 0.2562, 0.6185, 0.2425], ["O", "4e", 0.1135, 0.7356, 0.6148], ["O", "4e", 0.1328, -0.0001, 0.7885], ["O", "4e", 0.2771, 0.098, 0.235], ["O", "4e", 0.3302, 0.5142, 0.1349], ["O", "4e", 0.4351, 0.6979, 0.4161]], "relaxed_in": "r²SCAN", "starting_structure": "a calculated one from the Materials Project"}, "ground_state": {"method": "r²SCAN", "program": "our DFT code", "energy_above_hull_meV_per_atom": 0, "magnetic_order": "none"}, "notes_on_the_results": {"notes": ["VASP then ran DD-RSH-CAM on three of the defect's structures and on the perfect cell, with the atoms held. Those are the states that were stable in r²SCAN or might become so, and the hybrid hasn't tested any other charge. The valence-band top is the perfect cell's highest level, moved by r²SCAN's step from its k-point to the true top, and the gap of 8.3 eV is DD-RSH-CAM's by our DFT code. DD-RSH-CAM's share of exact exchange falls from 100% at short range to 37% at long range, which is the inverse of the crystal's electronic permittivity, and is half way between at 0.3 Å.", "As the Fermi level rises through the gap, the defect's charge goes from 0 to −1. (0/−1) lies 2.51 eV above the valence-band top and 5.81 eV below the conduction-band bottom. No positive state was found to be stable in the gap (but no starting structure put a second hole into the first one's distortion).", "Counting from the valence-band top, the study from r²SCAN's energies, in HSE06's gap of 5.6 eV, has (0/−1) at 1.75 eV. That puts (0/−1) 3.87 eV below HSE06's conduction-band bottom. That study's energy at a charge of 0 isn't plain r²SCAN's, whose self-interaction tends to spread a carrier. The trapped hole's energy is taken from its orbital, as calculated in the same structure without that carrier.", "At a charge of −1, it has 6 O at 2.08 to 2.29 Å, where Cd had 6 O at 2.26 to 2.41 Å. At a charge of 0, with one unpaired electron and 69% of the atoms' spin on one O, it has 5 O at 1.97 to 2.28 Å, where Cd had 6 O at 2.26 to 2.41 Å (of which 1 O is now 2.60 Å away), and lies 0.4 Å off the site.", "At a charge of 0, DD-RSH-CAM leaves a force of 2.7 eV/Å, net of any in the perfect cell, on an atom, so that state might gain up to some tenths of an eV by relaxing. With self-interaction taken out, the study in r²SCAN traps a hole 1.75 eV from the valence-band top, at a charge of 0. Methods can differ by half an eV or more on such a carrier, even on one structure."]}, "run_times": {"this_property": ["Our DFT code, r²SCAN DFPT permittivity and Born charges with their ground state (36 atoms, 3×3×3 k-mesh, further k-points of its own for the field's response): 23 s on 16 vCPUs (AMD EPYC).", "Our DFT code, RPA@r²SCAN dielectric matrix at one q-point with its ground state (36 atoms, 2 k-points, 1,634 empty bands, 150 eV screening cutoff): 29 s on 16 vCPUs (AMD EPYC).", "Our DFT code, DD-RSH-CAM single point (36 atoms, 20 k-points): 2.3 min on 16 vCPUs (Intel Xeon).", "Our DFT code, r²SCAN single point (36 atoms, 3×3×3 k-mesh): 8 s on 4 vCPUs (AMD EPYC).", "Our DFT code, HSE06 single point (36 atoms, 20 k-points): 95 s on 16 vCPUs (AMD EPYC).", "Our DFT code, r²SCAN single point with band energies (36 atoms, 48 k-points, bands at 4 k-points): 8 s on 16 vCPUs (AMD EPYC).", "Our DFT code, r²SCAN DFPT Γ-point phonons, permittivity and Born charges with their ground state (36 atoms, 3×3×3 k-mesh, further k-points of its own for the field's response): 82 s on 16 vCPUs (AMD EPYC).", "pydefect, finite-size charge corrections, 17 runs: 2 to 3 s each on 4 vCPUs, summing to 39 s.", "Its runs, timed or not, include those on the perfect crystal, and the semilocal search for the defect's structures."]}}